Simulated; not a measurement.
{"film": "amorphous In–Zn oxide (In:Zn = 1:1)", "defect": "a proton", "series": "Protons in whole cells of amorphous In–Ga–Zn oxides, from film to film", "method": "Plane-wave PAW DFT in our DFT code, at the one k-point (¼, ¼, ¼) and at the film's own fixed lattice. r²SCAN found the structures, with the middle of a smooth cutoff at 330 eV in the searches and then at 540 eV. HSE06, DD-PBE0 and HISS are single points at those structures, at 510 eV. DD-PBE0 has 1/ε∞ = 0.248 of exact exchange, by the film's calculated ε∞, and HISS is a double range-separated hybrid. An even number of electrons was relaxed without spin, and then tested for a lower magnetic state in r²SCAN, but not in the hybrids. \"HSE06, relaxed\" has each structure converged again in HSE06. The search alone was at the k-point (½, ½, ½). A site is named by the metals about its O in the perfect film. The proton was relaxed from three starts on every O, and from more on the lower ones, with no anneal of the film. The hydride was relaxed in holes throughout the cell, and again about the lowest. A minimum or a hop wasn't kept if its atoms that move over 0.5 Å are 20 or more, and form a chain across the cell, and so join their own images. A glass can relax for good when it's disturbed. So at low or limiting minima the defect was undone and the film relaxed, and any gain of over 0.05 eV was added back there, and at each minimum that is nearer to that film than to the first. That test can miss a gain, so a low site may still owe some of its depth to one. It can also find a gain that a form hadn't taken, which puts that form too high. At −1, H was also searched throughout the cell as a hydroxyl beside two electrons that metals trap, mostly by drawing two metals together as the O between them made way. That search was at (¼, ¼, ¼), and passed over any form whose undoing left the glass itself lower. Each such form has its own correction for images. It had no hops, so how fast it arises is unknown. The table's energies are r²SCAN single points at 540 eV on the search's structures. An O's lowest minimum may also be one that the search for hops came upon, and the low sites were searched hardest. The cell's lowest were relaxed again at 540 eV. A linear fit of ours, of the hybrids' energies to interatomic distances, then picked any further minima of charge +1 that a hybrid might put under the lowest, and up to three of those were converged too. One was passed over if it lay in another relaxed film, or if its own or a neighbour's undoing showed a gain in r²SCAN, or by that fit one of over half its depth in a hybrid. No value is the fit's. A formation energy has the Fermi level at the same method's conduction edge, with the atoms at rest, counts O from ½O₂ and H from ½H₂, and has Kumagai and Oba's correction for a charge's images, as the mean over the cell's converged structures at that charge. The level is the Fermi level at which the lowest forms that were found at the two charges tie, wherever they lie in the cell. It's counted from that edge, so one in the gap is negative. Lengths, charges and harmonic wavenumbers are r²SCAN's. In, Ga and Zn count as bonded to O within 2.65, 2.35 and 2.5 Å, and to H within 2.45, 2.2 and 2.25. A bond to O is broken or made if it passes that by 0.15 Å on both sides.", "film's_making": "The film is modelled by 7 cubic, periodic and stoichiometric cells of 162 atoms, with no surface and no hydrogen of their own. A learned potential cooled each from a melt, at 10 K/ps from 1,900 to 700 K, at no pressure. 5 more of this film's cells were dropped for beginning to crystallise. r²SCAN relaxed the cells to zero pressure, though a cube keeps a shear stress of about 1 GPa, and aged them: it put a vacancy (neutral, and +2) or a proton at each O, or a hydride beside each metal atom, relaxed, undid that and relaxed again, and kept any form that was over 0.04 eV lower with no O–O or metal–metal bond. A wider search can still find lower ones. A sputtered or ALD film isn't made so, and its structure may differ.", "known_errors": "In six cells of different compositions, r²SCAN's search for the proton went on with more starts at every O and about 70% more hops, which lowered the lowest site in one, by 0.06 eV. An anneal by a learned potential, of 32 ps at up to 900 K, then led to a deeper site in two, by 0.12 and 0.18 eV (9 and 15% of the long-range barrier), or in all six, by up to 0.5, if changes that span the cell count. None of those cells was of lowered density. Some of a site's depth in a hybrid may be a gain of the film's that r²SCAN lacks. The remaining tests were of defects at single sites in such films. Forms in five compositions were relaxed again in cells eight times as large, in r²SCAN at the lower cutoff and with no new search. Some bare vacancies then gave their electrons to the band, and fell by 0.4 to 1.5 eV (30% of r²SCAN's gap or more), so the small cell can hold forms that a film wouldn't. They were all three neutral ones whose filled level lay within 0.3 eV of the conduction edge, three of 13 from there to 0.7, and seven of nine at +1 within 0.6, but none of 13 deeper forms. With electrons kept at the defect, 39 levels moved by 0.05 eV (root mean square; 4% of that gap), and 81 formation energies by 0.06, but 20 others, in which more than five atoms move over 0.5 Å, by 0.18 (15%). At the same structures, 16 r²SCAN levels differed in VASP by 0.04 eV, and 40 formation energies by 0.07 (root mean squares; 3 and 5% of the gap). From each method's conduction edge, 29 levels lay on average 0.57 eV higher in r²SCAN than in the RPA with G₀W₀'s edge, and 0.40 higher in HSE06 (19 and 14% of G₀W₀'s gap). DD-PBE0's and HISS's differed from the RPA's by 2 and 5% of it (root mean squares), though their gaps are 17% wider. Those tests were made before the hydroxyl was searched at −1. With about twice the starts its energy stayed within 0.05 eV at 17 of 24 sites, fell at six, by up to 0.3 eV (about 25% of r²SCAN's gap), and rose at one, by 0.4. A site then also starts from the whole cell's other minima, which lowered about one in eight, by a median of 0.3 eV and up to 1.2. Others may be missed by as much. In cells eight times as large, 20 forms with two electrons trapped beside one H were relaxed again too. Five of the nine whose filled level lay over r²SCAN's conduction edge or within 0.3 eV of it gave them to the band, but none of 11 deeper ones. With their electrons kept, their levels moved by 0.05 eV (root mean square; 3% of r²SCAN's gap). With the hydroxyl, 13 r²SCAN levels differed in VASP by 0.02 eV (2% of the gap), and 11 lay on average 0.57 eV over the RPA's, HSE06's 0.36 over, DD-PBE0's 0.04 under and HISS's 0.06 over (19, 12, 1 and 2% of G₀W₀'s gap). The correction for images puts its whole charge at the H, which by a model of two point charges lowers its level by about 0.02 eV.", "lab_check": "We found no measured thermodynamic level or formation energy of this defect in an amorphous film, so those and their trends with composition are unchecked. r²SCAN and HSE06 make H a shallow donor in crystalline ZnO, In₂O₃ and β-Ga₂O₃, as H or muonium is observed to be, while DD-PBE0 and HISS put its (+1/−1) level 0.3 eV under β-Ga₂O₃'s conduction edge. In dense amorphous InGaZnO₄ each method makes the lowest H⁺ stabler than the lowest H⁻ up to the conduction edge, in all eight cells, and in HSE06 no neutral atom was stable at any of 58 sites, as measured carriers and muons imply. A hydroxyl beside two trapped electrons, which was searched after that check, is stabler than the cell's lowest H⁺ at the edge in one of them in DD-PBE0 and HISS, and in none in r²SCAN or HSE06. With no bar set, H⁻'s filled level there (at the 50 or so sites where it stood out from the valence band) was on average 27% shallower in HSE06 than a measured state that grows with H but may be OH's, and 3 to 6% deeper in HISS and DD-PBE0. Five of hydrogen's harmonic wavenumbers in crystalline ZnO and In₂O₃ were 5.3% from measured ones in r²SCAN (root mean square, with the stretches' anharmonicity taken out), which just misses our bar of 5%. HSE06's gap of amorphous InGaZnO₄ is 21% under measured ones, and DD-PBE0's and HISS's are 8 to 9% over.", "cell": {"name": "cell 6", "atoms": "In36 Zn36 O90", "side_Å": 12.78, "film's_density_g/cm³": 6.32, "defects_per_cm³": "5e+20"}, "table_in_r²SCAN": {"columns": "the O and its metals; and at its lowest minimum, H's distances to that O and to the next in Å, the furthest move of an atom of the film in Å, and the energy. Energies are in eV, over the table's lowest.", "rows": ["72 In2Zn2 0.974 1.94 0.9 0.46", "73 In3 0.968 2.41 0.3 0.56", "74 In2Zn2 0.998 1.82 0.7 1.42", "75 Zn4 0.972 2.38 0.7 1.20", "76 In3Zn 1.009 1.67 0.7 1.47", "77 InZn3 0.993 1.88 0.3 0.94", "78 In2Zn2 0.968 2.46 0.5 0.90", "79 In2Zn2 1.009 1.65 0.7 0.81", "80 In3Zn 0.971 2.25 0.6 0.64", "81 In2Zn2 1.022 1.53 0.7 1.23", "82 In3 0.995 1.90 1.2 0.46", "83 In2Zn2 0.989 1.88 0.5 1.09", "84 In2Zn2 0.974 2.20 0.8 1.11", "85 In3Zn 0.987 1.81 1.1 0.09", "86 In2Zn2 0.972 2.27 1.6 1.00", "87 InZn3 0.997 1.70 0.6 1.06", "88 In2Zn 0.972 2.20 1.2 0.33", "89 In2Zn2 0.973 2.08 0.8 0.51", "90 In2Zn 0.977 2.23 0.3 0.36", "91 In3Zn 0.981 1.95 0.4 1.52", "92 In3Zn 1.002 1.71 0.8 0.66", "93 In3Zn2 0.978 2.11 0.6 0.51", "94 InZn3 0.990 1.76 0.3 0.86", "95 In2Zn2 0.988 1.80 0.8 0.92", "96 In2Zn2 0.982 1.94 1.9 0.23", "97 InZn3 0.985 1.82 1.1 0.86", "98 In2Zn2 0.977 1.91 0.9 1.05", "99 In2Zn2 0.980 2.03 0.4 1.25", "100 In3Zn 1.007 1.65 1.1 0.68", "101 In3Zn 0.974 2.17 0.6 1.11", "102 InZn3 0.971 2.23 1.1 1.07", "103 In2Zn2 0.979 2.08 0.5 1.19", "104 In2Zn2 0.996 1.66 1.4 0.34", "105 In2Zn2 0.985 1.82 0.5 0.57", "106 In3Zn 0.977 2.10 0.3 0.58", "107 In2Zn2 1.001 1.65 0.9 0.45", "108 In4 0.987 2.06 1.0 0.43", "109 InZn3 0.972 2.10 0.4 0.89", "110 In3Zn 0.978 2.01 0.7 0.82", "111 In4 0.975 2.07 0.8 1.40", "112 InZn3 1.015 1.61 1.3 0.20", "113 In2Zn 0.982 2.12 1.3 0.37", "114 InZn3 0.968 2.65 1.2 0.96", "115 InZn3 0.978 1.98 0.7 0.91", "116 In2Zn2 0.985 1.68 0.8 0.54", "117 In2Zn2 1.007 1.69 0.6 1.26", "118 InZn3 0.968 2.43 1.0 0.77", "119 In3Zn 1.036 1.51 0.6 0.63", "120 In3Zn2 0.982 1.88 0.7 1.00", "121 In2Zn2 0.978 2.32 0.6 0.61", "122 In4 0.973 2.38 0.7 0.84", "123 In2Zn2 0.999 1.58 0.7 0.43", "124 In3Zn 0.979 1.80 0.7 1.19", "125 In2Zn2 0.972 2.23 1.0 1.17", "126 In3 0.992 1.72 0.3 0.62", "127 In3Zn 0.975 1.97 0.6 1.02", "128 In3Zn 1.016 1.56 0.5 0.99", "129 InZn2 0.965 2.61 0.3 0.10", "130 In2Zn2 0.980 2.25 1.5 0.31", "131 InZn2 0.976 2.19 1.4 0.49", "132 InZn3 0.981 1.92 0.5 0.88", "133 In4 0.967 2.51 1.8 0.28", "134 In3 0.976 2.07 0.4 0.47", "135 InZn3 0.967 2.47 0.4 0.85", "136 In2Zn 0.970 2.20 1.1 0.17", "137 In2Zn2 1.024 1.57 1.3 0.25", "138 In2Zn 0.969 2.76 0.5 0.85", "139 InZn3 1.025 1.51 0.9 0.34", "140 In3 0.982 2.06 0.9 0.26", "141 In2Zn2 0.966 2.74 0.4 0.62", "142 In2Zn2 0.971 2.44 0.8 0.80", "143 In3Zn 1.001 1.68 0.3 0.86", "144 In3Zn 0.990 1.81 0.9 1.14", "145 In4 0.985 2.01 0.9 0.30", "146 InZn3 1.021 1.54 1.1 0.62", "147 In2Zn2 0.985 2.02 0.7 0.73", "148 In2Zn2 0.985 1.91 2.4 0.87", "149 In3Zn2 0.978 2.15 0.6 0.86", "150 InZn3 0.983 2.08 0.7 1.15", "151 InZn2 0.978 2.04 0.4 0.79", "152 In2Zn2 0.996 1.73 0.8 1.09", "153 In2Zn2 0.975 2.37 0.3 1.22", "154 In2Zn 1.016 1.63 0.6 0.32", "155 In2Zn2 1.032 1.55 0.5 1.13", "156 In2Zn2 0.972 2.23 1.5 0.26", "157 In2Zn 0.975 2.16 0.3 0.53", "158 In3Zn 0.992 1.86 1.1 0.54", "159 In4 1.005 1.62 0.5 0.99", "160 InZn3 0.975 2.03 1.4 0.88", "161 In4 1.014 1.52 1.0 0.00"], "mean_eV": 0.75, "standard_deviation_eV": 0.35, "mean_by_metals_eV": {"In2Zn": "0.42 at 7 sites", "InZn2": "0.46 at 3 sites", "In3": "0.48 at 5 sites", "In4": "0.61 at 7 sites", "In3Zn2": "0.79 at 3 sites", "In2Zn2": "0.81 at 32 sites", "InZn3": "0.83 at 16 sites", "In3Zn": "0.87 at 16 sites"}}, "cell's_gap_eV": {"r²SCAN": 0.87, "HSE06": 1.94, "DD-PBE0": 2.61, "HISS": 2.83, "HSE06, relaxed": 2.01}, "lowest_at_charge_+1": [{"site": "O 161 (In4)", "its_metals_in_the_perfect_film_(and_how_many_O_each_has)": "In at 2.03 Å (4 O), In at 2.23 Å (5 O), In at 2.30 Å (6 O), In at 2.32 Å (6 O)", "hydrogen_is": "a hydroxyl", "hydrogen": [{"nearest_O_Å": 1.013, "next_O_Å": 1.52, "between_those_O_Å": 2.53, "nearest_O's_metals": "In at 2.09 Å (5 O), In at 2.31 Å (6 O), In at 2.39 Å (6 O)", "Bader_charge_e": 0.63}], "H's_wavenumbers_cm⁻¹": [2731, 1264, 1048], "film's_change": {"furthest_move": "In by 0.96 Å", "move_over_0.5_Å": "3 In, 3 O and 4 Zn", "bonds_broken": "1 In–O and 4 Zn–O", "bonds_made": "4 In–O and 3 Zn–O"}, "atoms_within_3.5_Å_xyz": "H 0.00 0.00 0.00; O -0.25 -0.18 -0.97; O 0.38 0.53 1.37; Zn 1.83 1.49 0.65; In 1.47 -0.64 -2.05; In -1.26 1.81 1.44; In -2.21 -1.35 -0.57; O -2.74 0.35 0.74; O -1.06 -2.67 0.58; O -1.36 2.57 -0.56; In -1.33 1.33 -2.48; O 2.91 -1.30 -0.47; O 1.54 2.95 -0.49; In 0.36 -0.17 3.41", "formation_energy_eV": {"r²SCAN": -1.41, "HSE06": -1.21, "DD-PBE0": -0.92, "HISS": -0.86, "HSE06, relaxed": -1.19}}, {"site": "O 85 (In3Zn)", "its_metals_in_the_perfect_film_(and_how_many_O_each_has)": "In at 2.15 Å (6 O), In at 2.15 Å (5 O), Zn at 2.19 Å (4 O), In at 2.20 Å (5 O)", "hydrogen_is": "a hydroxyl", "hydrogen": [{"nearest_O_Å": 0.987, "next_O_Å": 1.81, "between_those_O_Å": 2.77, "nearest_O's_metals": "In at 2.19 Å (5 O), In at 2.27 Å (6 O), In at 2.29 Å (6 O)", "Bader_charge_e": 0.62}], "H's_wavenumbers_cm⁻¹": [3302, 945, 871], "film's_change": {"furthest_move": "Zn by 1.05 Å", "move_over_0.5_Å": "2 Zn, 1 In and 1 O", "bonds_broken": "1 In–O and 2 Zn–O", "bonds_made": "2 In–O and 2 Zn–O"}, "atoms_within_3.5_Å_xyz": "H 0.00 0.00 0.00; O -0.96 -0.01 0.23; O 1.74 0.50 -0.10; In -1.08 1.73 1.57; In 2.13 -1.52 -0.61; O 0.60 0.90 2.53; O 0.48 -2.75 -0.46; In -2.35 0.56 -1.50; O -0.85 1.76 -2.16; In -2.35 -1.46 1.29; Zn 0.37 -1.10 2.82; Zn 2.01 1.71 -1.53; O 2.00 -1.65 1.68; O -1.50 -1.17 -2.54; In 2.71 0.43 1.71; Zn -1.26 -2.63 -1.42; O 2.18 -0.78 -2.60", "formation_energy_eV": {"r²SCAN": -1.32, "HSE06": -1.19, "DD-PBE0": -0.89, "HISS": -0.87, "HSE06, relaxed": -1.14}}, {"site": "O 129 (InZn2)", "its_metals_in_the_perfect_film_(and_how_many_O_each_has)": "Zn at 1.90 Å (4 O), Zn at 1.92 Å (4 O), In at 2.13 Å (6 O)", "hydrogen_is": "a hydroxyl", "hydrogen": [{"nearest_O_Å": 0.965, "next_O_Å": 2.6, "between_those_O_Å": 2.86, "nearest_O's_metals": "Zn at 2.01 Å (4 O), Zn at 2.01 Å (4 O), In at 2.28 Å (6 O)", "Bader_charge_e": 0.56}], "H's_wavenumbers_cm⁻¹": [3752, 758, 651], "film's_change": {"furthest_move": "Zn by 0.29 Å"}, "atoms_within_3.5_Å_xyz": "H 0.00 0.00 0.00; O -0.92 0.02 -0.29; Zn -0.85 0.70 -2.19; O 0.89 1.53 -1.91; Zn -2.11 -1.55 0.10; O 2.37 0.33 1.27; In -1.99 1.47 1.11; Zn 2.31 1.36 -0.46; O -0.94 0.18 2.66; In 1.01 -0.45 2.73; O -0.50 2.88 0.60; O 0.89 -2.39 1.73; Zn 2.99 -1.25 0.22; O -3.20 -0.30 1.21", "formation_energy_eV": {"r²SCAN": -1.31, "HSE06": -1.12, "DD-PBE0": -0.83, "HISS": -0.79, "HSE06, relaxed": -1.09}}, {"site": "O 136 (In2Zn)", "its_metals_in_the_perfect_film_(and_how_many_O_each_has)": "Zn at 1.90 Å (4 O), In at 2.07 Å (5 O), In at 2.09 Å (4 O)", "hydrogen_is": "a hydroxyl", "hydrogen": [{"nearest_O_Å": 0.97, "next_O_Å": 2.2, "between_those_O_Å": 3.07, "nearest_O's_metals": "Zn at 1.96 Å (4 O), In at 2.22 Å (5 O)", "Bader_charge_e": 0.58}], "H's_wavenumbers_cm⁻¹": [3660, 873, 674], "film's_change": {"furthest_move": "In by 1.09 Å", "move_over_0.5_Å": "2 In and 1 O", "bonds_broken": "4 In–O and 1 Zn–O", "bonds_made": "3 In–O"}, "atoms_within_3.5_Å_xyz": "H 0.00 0.00 0.00; O 0.64 0.58 -0.43; O -0.95 -1.98 0.10; Zn 1.73 1.61 0.84; In 1.76 -0.94 -1.60; Zn -0.78 -1.72 1.98; O -1.36 -0.15 -2.38; In -2.56 -1.24 -1.01; O 2.57 -1.63 0.22; In -1.40 1.88 -2.27; O -1.42 -0.03 3.06; O 2.32 0.65 2.40; O 0.88 -1.60 2.91; Zn 0.66 0.33 3.41", "formation_energy_eV": {"r²SCAN": -1.23, "HSE06": -1.13, "DD-PBE0": -0.84, "HISS": -0.89, "HSE06, relaxed": -1.07}}], "lowest_H⁻_at_charge_−1,_from_150_starts": [{"hydrogen_is": "H on metal", "hydrogen": [{"nearest_O_Å": 2.57, "its_metals": "Zn at 1.65 Å (3 O), In at 1.93 Å (5 O), Zn at 2.18 Å (4 O)", "Bader_charge_e": -0.44}], "H's_wavenumbers_cm⁻¹": [1565, 1034, 647], "film's_change": {"furthest_move": "Zn by 0.69 Å", "move_over_0.5_Å": "2 Zn", "bonds_broken": "2 Zn–O", "bonds_made": "1 Zn–O"}, "atoms_within_3.5_Å_xyz": "H 0.00 0.00 0.00; Zn 0.49 -0.74 1.39; In 1.10 1.49 -0.56; Zn -1.67 -1.40 -0.12; O -2.53 0.33 -0.32; O 1.60 -0.04 -2.07; O -1.24 -1.50 1.90; O 1.59 -2.19 0.64; O -0.55 -2.19 -1.68; O 0.23 2.68 0.99; O -0.43 2.25 -1.83; O 1.17 0.36 2.80; O 2.90 0.80 0.57; In -2.06 0.93 -2.27; In 3.03 -1.06 -0.52; Zn 0.33 -1.11 -3.09", "formation_energy_eV": {"r²SCAN": 0.64, "HSE06": 0.55, "DD-PBE0": 0.24, "HISS": 0.22, "HSE06, relaxed": 0.51}}, {"hydrogen_is": "H on metal", "hydrogen": [{"nearest_O_Å": 2.626, "its_metals": "Zn at 1.61 Å (3 O), Zn at 2.09 Å (5 O)", "Bader_charge_e": -0.44}], "H's_wavenumbers_cm⁻¹": [1608, 684, 527], "film's_change": {"furthest_move": "Zn by 0.97 Å", "move_over_0.5_Å": "1 Zn and 1 O", "bonds_broken": "1 Zn–O"}, "atoms_within_3.5_Å_xyz": "H 0.00 0.00 0.00; Zn -0.01 -1.33 -0.90; Zn 1.32 0.80 1.42; Zn -0.53 2.24 -0.50; O -0.60 1.19 2.27; O 1.15 2.49 0.37; O -2.34 1.51 -0.19; Zn -2.32 0.50 1.48; O 1.15 -0.85 -2.45; O -2.44 -1.30 0.64; O 2.84 0.50 -0.14; Zn -2.73 -0.09 -1.16; O 0.09 -3.08 0.07; O 2.11 -0.99 2.05; O -1.73 -1.11 -2.39; O -0.61 1.99 -2.45; Zn 2.52 0.46 -2.06", "formation_energy_eV": {"r²SCAN": 0.98, "HSE06": 0.91, "DD-PBE0": 0.6, "HISS": 0.58, "HSE06, relaxed": 0.87}}], "level_(+1/−1)_with_H⁻_alone_at_−1,_from_the_conduction_edge_eV": {"r²SCAN": 1.02, "HSE06": 0.88, "DD-PBE0": 0.58, "HISS": 0.55, "HSE06, relaxed": 0.85}, "methods_agree_on_its_sign": true, "lowest_hydroxyls_beside_two_trapped_electrons_at_charge_−1,_from_402_starts": [{"hydrogen_is": "a hydroxyl", "hydrogen": [{"nearest_O_Å": 0.974, "next_O_Å": 2.14, "between_those_O_Å": 2.7, "nearest_O's_metals": "Zn at 2.04 Å (4 O), Zn at 2.12 Å (4 O), In at 2.36 Å (5 O)", "Bader_charge_e": 0.58}], "trapped_electrons": {"of_the_highest_filled_level": "In with 3 O has 26% (and gains 0.71 e), Zn with 4 O has 5% (and gains 0.08 e)", "closest_of_those_metals": "In–Zn at 2.89 Å, against 3.41 in the perfect film"}, "H's_wavenumbers_cm⁻¹": [3613, 955, 688], "film's_change": {"furthest_move": "O by 0.93 Å", "move_over_0.5_Å": "1 O, 2 In and 1 Zn", "bonds_broken": "3 In–O and 1 Zn–O", "bonds_made": "2 In–O and 1 Zn–O"}, "atoms_within_3.5_Å_xyz": "H 0.00 0.00 0.00; O 0.68 0.29 -0.63; O -1.05 1.59 0.99; Zn 0.34 2.32 -0.12; Zn 2.46 0.47 0.35; In -0.53 0.60 -2.64; O -0.66 -1.24 2.55; O -2.21 1.19 -1.59; O -2.81 -1.50 0.05; O 2.04 2.45 0.67; O -0.63 -1.42 -2.88; Zn -0.01 -2.94 1.45; In -1.26 0.90 2.93; O -0.16 -3.30 -0.41; Zn 1.40 -0.89 2.90; In -1.79 -2.51 -1.49", "formation_energy_eV": {"r²SCAN": 0.19, "HSE06": 0.04, "DD-PBE0": -0.22, "HISS": -0.11, "HSE06, relaxed": -0.03}, "notes": ["Here, in r²SCAN, HSE06, HISS and relaxed HSE06, the highest filled level lies over the conduction edge or within 0.3 eV of it, so in a larger cell the band may take its electrons."]}, {"hydrogen_is": "a hydroxyl", "hydrogen": [{"nearest_O_Å": 0.977, "next_O_Å": 1.88, "between_those_O_Å": 2.8, "nearest_O's_metals": "Zn at 1.98 Å (5 O), In at 2.19 Å (6 O), In at 2.61 Å (6 O)", "Bader_charge_e": 0.6}], "trapped_electrons": {"of_the_highest_filled_level": "In with 3 O has 26% (and gains 0.85 e), Zn with 4 O has 7% (and gains 0.10 e)", "closest_of_those_metals": "In–Zn at 2.71 Å, against 3.71 in the perfect film"}, "H's_wavenumbers_cm⁻¹": [3476, 966, 836], "film's_change": {"furthest_move": "In by 1.44 Å", "move_over_0.5_Å": "2 In, 5 O and 2 Zn", "bonds_broken": "3 In–O and 4 Zn–O", "bonds_made": "2 In–O and 6 Zn–O"}, "atoms_within_3.5_Å_xyz": "H 0.00 0.00 0.00; O 0.54 -0.81 -0.07; O -1.44 1.04 0.63; Zn -0.53 -2.37 -0.67; In -1.04 -0.23 2.39; In 2.40 -0.31 -1.09; O 2.30 1.71 0.13; Zn -1.24 2.42 -0.90; O -2.08 -1.20 -1.64; O 1.04 -0.11 -2.84; In -3.13 -0.27 -0.04; In 1.89 -1.97 1.84; In -1.13 -0.17 -3.17; O 1.79 -0.15 2.88", "formation_energy_eV": {"r²SCAN": 0.51, "HSE06": 0.35, "DD-PBE0": 0.06, "HISS": 0.31, "HSE06, relaxed": 0.3}, "notes": ["Here, in r²SCAN, the highest filled level lies over the conduction edge or within 0.3 eV of it, so in a larger cell the band may take its electrons.", "The film doesn't go back once this form is undone, but in r²SCAN stays 0.33 eV over where it began, which could hide a gain of its own."]}], "that_level_with_the_lower_of_H⁻_and_a_hydroxyl_beside_two_trapped_electrons_eV": {"r²SCAN": 0.8, "HSE06": 0.63, "DD-PBE0": 0.35, "HISS": 0.39, "HSE06, relaxed": 0.58}, "methods_agree_on_that_one's_sign": true, "note_on_it": "In r²SCAN, HSE06, HISS and relaxed HSE06 it rests on a shallow trap, whose electrons the band may take in a larger cell.", "notes": ["The defect was undone at 70 minima of charge +1, and the film gained under 0.05 eV at each."], "run_times": ["rough r²SCAN relaxations of a search, in our DFT code, 177 runs (162 to 163 atoms): 100 to 2,740 s each on 4 vCPUs (AMD EPYC, Intel Xeon).", "r²SCAN single points at the search's sites, with the search for lower states, in our DFT code, 4 runs (163 atoms): 60 to 78 s each on one H200.", "r²SCAN single points at the search's sites, with the search for lower states, in our DFT code (163 atoms): 18 s on one H100.", "r²SCAN relaxation and single point, in our DFT code, 9 runs (163 atoms): 11 to 15 s each on one H200.", "single points in HSE06, DD-PBE0, HISS, with the search for lower states, in our DFT code, 4 runs (163 atoms): 41 to 63 s each on one H100.", "HSE06 relaxation and single point, in our DFT code, 10 runs (162 to 163 atoms): 18 to 23 s each on one H200.", "single points in HSE06, DD-PBE0, HISS, with the search for lower states, in our DFT code, 18 runs (162 to 163 atoms): 35 to 43 s each on one H200.", "r²SCAN relaxation and single point, in our DFT code, 5 runs (162 to 163 atoms): 152 to 282 s each on 8 vCPUs (AMD EPYC).", "rough r²SCAN relaxations of a search, in our DFT code (162 atoms): 49 s on 8 vCPUs (AMD EPYC).", "single points in r²SCAN, HSE06, DD-PBE0, HISS, with the search for lower states, in our DFT code (162 atoms): 113 s on one H200.", "single points in HSE06, with the search for lower states, in our DFT code (162 atoms): 34 s on one H200.", "the whole cell's rough r²SCAN force constants, by finite differences, in our DFT code, 15 runs (163 atoms): 110 to 143 s each on one H200.", "the whole cell's rough r²SCAN force constants, by finite differences, in our DFT code, 4 runs (163 atoms): 136 to 174 s each on one H100.", "r²SCAN saddle search and single point, in our DFT code, 9 runs (163 atoms): 12 to 18 s each on one H200.", "HSE06 saddle search and single point, in our DFT code, 8 runs (163 atoms): 24 to 29 s each on one H200.", "HSE06 saddle search and single point, in our DFT code, 4 runs (163 atoms): 27 to 41 s each on one H100.", "the molecule H₂ in each method, in our DFT code (2 atoms): 56 s on one H200.", "r²SCAN saddle search and single point, in our DFT code, 3 runs (163 atoms): 235 to 448 s each on 8 vCPUs (AMD EPYC, Intel Xeon).", "r²SCAN force constants by finite differences, in our DFT code, 9 runs (163 atoms): 9 to 13 s each on one H200.", "single points in HSE06, DD-PBE0, HISS, with the search for lower states, in our DFT code, 2 runs (163 atoms): 1,889 to 2,012 s each on 16 vCPUs (Intel Xeon).", "HSE06 relaxation and single point, in our DFT code, 2 runs (163 atoms): 462 to 465 s each on 16 vCPUs (AMD EPYC).", "r²SCAN force constants by finite differences, in our DFT code, 2 runs (163 atoms): 295 to 297 s each on 8 vCPUs (AMD EPYC)."]}